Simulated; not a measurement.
{"formula": "ScCo2B4", "space_group": "Immm", "property": "magnetic ground state among collinear orders", "method": {"name": "r²SCAN", "program": "dft", "known_error": "On metals of V to Ni other than oxides and halides in our tests, it told rightly whether a magnet has a net moment or is an antiferromagnet in 82 of 96, made strong magnets' net moments 14% too large on average, and gave moments to 13 of 22 that have no magnetic order. Its competing phases and elements may have used any of our builds. Put on one zero, their energies agreed within 0.13 meV per atom in nine of ten, but about one magnetic run in fifty ended in another state."}, "notes": ["The moments are spins alone, and a site's is that within a sphere whose radius is about 0.4 of its atom's shortest bond.", "r²SCAN puts the magnetic metals Cr, Fe and Co too low in energy beside many of their compounds, so one that has been made can seem unstable, most of all where that element is among its competing phases.", "Plain r²SCAN's moments in the antiferromagnetic metals that we tested were about right where the measured ones are large, but 1 to 2 μB too high where those are about 2 μB or less. Plain r²SCAN also gives moments, small or large, to many metals that have no magnetic order."], "caution": "Some of these results are doubtful; see the notes after them.", "structure": {"cell": {"a": 3.002, "b": 3.23, "c": 12.495}, "sites": [["Sc", "2a", 0, 0, 0], ["Co", "4j", 0.5, 0, 0.188], ["B", "4i", 0, 0, 0.4224], ["B", "4j", 0.5, 0, 0.3499]], "relaxed_in": "r²SCAN", "starting_structure": "a calculated one from the Alexandria database"}, "values": {"magnetic_order": "antiferromagnetic", "kind_of_order_is_decided_in_this_method": true, "net_moment_μB_per_formula_unit": 0.0, "site_moments_μB": {"Co": [0.85, -0.85]}, "list_of_orders": [{"order": "spins opposed in half of the Co–Co pairs at 2.69 Å and none at 4.66 Å (0.6 μB on Co)", "energy_meV_per_magnetic_atom": -4.5}, {"order": "the ground state's order (spins opposed in half of the Co–Co pairs at 2.69 Å and all at 4.66 Å)", "energy_meV_per_magnetic_atom": -0.6}, {"order": "no moments", "energy_meV_per_magnetic_atom": 0}, {"order": "spins opposed in all of the Co–Co pairs at 2.69 Å and all at 4.66 Å (0.5 μB on Co)", "energy_meV_per_magnetic_atom": 1.6}]}, "ground_state": {"method": "r²SCAN", "program": "dft", "energy_above_hull_meV_per_atom": 108}, "notes_on_the_results": {"notes": ["By their coarse meshes of k-points, the list's energies can be several meV off.", "Spins are opposed in half of the Co–Co pairs at 2.69 Å and in none at 3.00 Å. The spins form (011) layers 1.2 to 2.0 Å apart, two up and two down. DFT often gives a metal weak moments that the real one lacks, so this one's may not be real.", "This is the lowest state found from 12 collinear starts. The list's distances and energies, per Co, are from rougher runs with fewer k-points, on the structure relaxed from parallel spins. With the two compared states relaxed and with the full k-points, this state lies 12.3 meV per Co below parallel spins. The order that is lowest in the list ends 0.1 meV per Co above this one.", "This order ends lower than in the list, after a relaxation that strains the crystal by up to 1.2%."]}}